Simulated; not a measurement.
{"material": "amorphous SiO₂/largely crystalline HfO₂ with an oxide layer of 75% La and 25% Al", "family": "dipole layers between amorphous silica and largely crystalline hafnia", "design": {"dopant": "La", "codopant": "Al", "share": 25}, "added_cations_1e14_per_cm2": {"Al": 1.81, "La": 5.44}, "method": "Learned potentials made this structure. NEP89 quenched the two films, and PET-MAD relaxed them, and then, with every mass set to 25 u, melted the middle of the stack at 5000 K, held it at 3200 K for 4.5 ps, cooled it to 1400 K in 9 ps and then to 100 K, and relaxed it. r²SCAN at 500 eV (PAW, Γ point, dipole correction) then relaxed it for up to 12 steps, towards 0.12 eV/Å. Atoms tagged 0 stayed where the potentials put them, and those tagged 2 moved as one body. The undoped stacks' and crystalline oxides' values were calculated beforehand in the DFT code, with the same PAW files. A threshold shift is the vacuum step of a blank, which is the same stack with a layer of HfO₂, less this stack's.", "check_against_measurements": "This method missed its check: for six elements, differences between mean shifts were 0.32 V off, where 0.25 was allowed and predicting no change gives 0.44. That supports a large change's direction, and not its size. The other quantities are unchecked. Measured with Al alone, in other stacks: +40 mV for each 10¹⁴/cm² (Suarez-Segovia et al., IEEE Electron Device Letters), and +0.12 V for 0.56 nm of its oxide (Zheng et al., IEEE Transactions on Electron Devices, 2022).", "limits": "There is no silicon channel, gate metal or fixed charge, and the layer was put at the interface by hand. The potentials have no explicit long-range electrostatics. PET-MAD's energies favour large dipoles more than r²SCAN's do, so it probably exaggerates differences between layers. The slab's free faces can set its gap. The melt's height is fixed by an assumed volume for each oxide, which the added thickness mostly repeats.", "note": "This is one small glass. Its step scatters from glass to glass by 0.6 to 1.2 V, depending on the layer, so only the mean of many is a prediction. A state's shares are as the DFT code divides it among the atoms, and another division would give other shares.", "zero_of_the_shifts": "The blank only adds HfO₂ to HfO₂, which should shift nothing, yet its vacuum step lies 0.26 ± 0.05 V from that of the stack with no layer, for an unknown cause. So the zero of these shifts is unsure by about that much, and those from the blank were mostly more negative than the measured ones.", "threshold_shift_of_all_cells_V": {"mean": -0.486, "standard_error": 0.073, "cells": 128, "mean_from_the_stack_with_no_layer": -0.221}, "r2SCAN": {"vacuum_step_hafnia_less_silica_eV": -1.31, "slab_gap_eV": 4.274, "highest_filled_state_shares": {"O": 0.95, "Si": 0.0, "Hf": 0.05, "La": 0.0, "Al": 0.0}, "lowest_empty_state_shares": {"O": 0.24, "Si": 0.01, "Hf": 0.02, "La": 0.72, "Al": 0.0}, "threshold_shift_V": 0.015, "largest_force_left_eV_per_angstrom": 0.104, "dopants": {"Al": {"effective_coordination_number": 3.95, "oxygen_bond_angstrom": 1.75, "share_of_its_oxygens_on_Si": 0.88, "share_of_its_oxygens_on_Hf": 0.12}, "La": {"effective_coordination_number": 4.6, "oxygen_bond_angstrom": 2.397, "share_of_its_oxygens_on_Si": 0.71, "share_of_its_oxygens_on_Hf": 0.42}}, "Si_O_Si_bridges": 38, "oxygens_on_one_Si": 20, "O_O_bonds": 0}, "structure_from_the_learned_potentials": {"cell_angstrom": [10.5, 10.5, 29.0], "elements": "O O Si O O O O Si O O O Si O O O Si O Si Si O O O O O O O Si O Si Si O O O Si O O Si O Si O Si O O O O Si O O Si O Si O O O O Si O O Si O O Si Si O O Si Si O Si Si O O O O Hf O O O O O O O O O Hf Hf O Hf Hf O O Hf O Hf O O O Hf O Hf Hf O O O O O O Hf Hf O O O Hf Hf O O Hf O Hf O O Hf O O O Hf O O O O Hf Hf O Hf O O O Hf O O O O Hf Hf O O La La La O Al O O La Al La O O O O O O O La", "tags": "10001001100001100100101100100110101011111001100111110011100001001111001122121112221222121112211211212121222122111212121122221221111222112111212111111111111111111111", "positions_angstrom": [[6.365, 9.0, 9.939], [10.329, 9.98, 5.438], [3.38, 1.358, 6.141], [6.757, 5.049, 8.335], [0.901, 4.529, 9.137], [6.169, 8.656, 5.638], [4.841, 9.188, 7.82], [1.187, 8.551, 15.27], [5.207, 5.33, 12.758], [3.032, 5.545, 5.213], [8.821, 7.913, 5.514], [7.364, 7.682, 6.182], [7.902, 3.769, 6.366], [0.681, 9.211, 9.921], [3.403, 2.003, 10.489], [0.332, 0.782, 6.257], [10.494, 8.426, 7.547], [4.28, 2.035, 9.123], [10.331, 9.633, 8.636], [9.469, 2.91, 8.362], [9.057, 5.034, 10.026], [4.723, 3.605, 8.962], [4.853, 5.909, 10.249], [5.444, 0.9, 9.288], [10.488, 4.592, 6.658], [1.016, 7.548, 5.248], [10.023, 3.794, 9.614], [3.54, 8.05, 5.876], [9.413, 3.357, 6.802], [4.218, 6.244, 11.746], [1.857, 3.005, 12.405], [0.295, 0.471, 7.86], [10.127, 2.881, 10.919], [10.304, 8.426, 5.916], [2.638, 6.049, 11.945], [1.853, 0.997, 5.821], [8.983, 6.144, 11.175], [5.428, 1.351, 15.017], [6.657, 0.216, 15.186], [6.911, 3.482, 13.503], [2.699, 1.675, 11.902], [9.912, 2.078, 5.934], [6.963, 6.157, 5.878], [4.532, 7.75, 12.255], [10.312, 6.389, 12.022], [3.625, 4.202, 5.979], [1.872, 6.428, 7.379], [1.092, 5.021, 14.346], [7.74, 8.468, 9.251], [3.765, 9.546, 10.195], [5.732, 4.684, 9.57], [9.968, 2.006, 13.435], [3.558, 1.579, 7.748], [3.666, 2.724, 5.29], [6.512, 4.014, 10.845], [5.053, 9.795, 9.311], [6.34, 3.981, 16.224], [4.324, 0.111, 5.674], [2.386, 6.914, 5.895], [5.187, 4.408, 6.347], [7.48, 7.823, 7.781], [0.392, 2.224, 12.181], [4.714, 9.126, 6.219], [2.556, 3.998, 7.203], [7.81, 5.717, 12.308], [1.385, 3.973, 15.548], [6.618, 4.538, 12.375], [3.417, 0.726, 12.964], [6.7, 4.818, 6.724], [1.29, 4.928, 7.615], [1.218, 2.362, 18.061], [8.749, 9.705, 9.057], [6.433, 5.843, 23.722], [1.183, 8.597, 21.962], [2.9, 3.628, 18.438], [1.175, 5.869, 21.771], [1.059, 10.134, 14.858], [10.352, 3.89, 16.276], [4.754, 5.031, 18.111], [4.687, 8.598, 21.95], [4.686, 0.623, 21.765], [6.433, 0.592, 23.718], [4.786, 7.684, 17.888], [2.931, 5.844, 23.716], [9.936, 9.716, 22.259], [8.181, 1.88, 23.355], [3.017, 4.798, 20.109], [8.182, 7.128, 23.352], [1.206, 0.902, 19.629], [2.915, 2.074, 19.884], [9.83, 4.747, 20.146], [4.683, 1.881, 23.349], [4.682, 3.347, 21.96], [4.599, 0.958, 19.547], [4.644, 2.507, 18.07], [9.933, 8.281, 23.787], [6.493, 4.748, 20.038], [8.216, 0.959, 19.613], [6.431, 8.284, 23.774], [4.773, 6.28, 19.69], [4.683, 7.133, 23.344], [6.426, 2.004, 19.763], [6.431, 3.034, 23.783], [1.72, 2.398, 15.217], [1.179, 3.344, 21.959], [9.93, 5.839, 23.722], [8.189, 8.593, 21.962], [2.918, 8.783, 18.291], [9.928, 4.463, 22.252], [9.93, 3.032, 23.78], [6.513, 7.334, 19.779], [9.884, 7.308, 19.869], [8.206, 6.175, 19.667], [2.929, 4.465, 22.252], [9.99, 9.976, 20.101], [2.936, 8.283, 23.773], [10.004, 8.769, 18.395], [9.936, 0.591, 23.731], [10.009, 3.565, 18.468], [1.148, 4.879, 18.37], [2.93, 3.033, 23.779], [2.936, 9.716, 22.248], [8.188, 0.618, 21.774], [4.684, 5.868, 21.767], [8.252, 2.437, 18.079], [1.181, 1.88, 23.351], [2.937, 0.592, 23.716], [2.622, 8.56, 16.122], [6.339, 9.999, 19.87], [8.317, 4.97, 18.018], [6.452, 3.52, 18.345], [6.433, 4.465, 22.254], [8.179, 3.34, 21.959], [1.18, 7.13, 23.351], [9.969, 2.026, 19.877], [6.785, 6.777, 15.044], [8.18, 5.868, 21.77], [1.239, 6.27, 19.734], [10.31, 8.081, 16.057], [2.883, 9.989, 20.067], [1.178, 0.622, 21.77], [1.095, 10.146, 18.007], [6.439, 9.716, 22.248], [6.577, 8.848, 18.204], [7.768, 1.424, 15.429], [8.219, 7.575, 17.879], [4.791, 5.933, 16.018], [6.662, 7.973, 12.943], [10.115, 1.34, 15.59], [3.062, 7.334, 19.825], [1.251, 6.144, 13.041], [1.218, 0.873, 11.616], [1.207, 7.633, 18.239], [8.769, 6.135, 16.003], [6.59, 2.74, 15.029], [3.224, 0.616, 15.456], [6.988, 9.921, 13.836], [4.148, 10.393, 17.871], [1.412, 7.727, 13.856], [6.334, 9.676, 16.358], [2.747, 4.426, 16.372], [8.367, 10.116, 18.109], [8.296, 7.477, 10.487], [2.133, 9.092, 11.574]]}, "structure_after_r2SCAN": {"cell_angstrom": [10.5, 10.5, 29.0], "elements": "O O Si O O O O Si O O O Si O O O Si O Si Si O O O O O O O Si O Si Si O O O Si O O Si O Si O Si O O O O Si O O Si O Si O O O O Si O O Si O O Si Si O O Si Si O Si Si O O O O Hf O O O O O O O O O Hf Hf O Hf Hf O O Hf O Hf O O O Hf O Hf Hf O O O O O O Hf Hf O O O Hf Hf O O Hf O Hf O O Hf O O O Hf O O O O Hf Hf O Hf O O O Hf O O O O Hf Hf O O La La La O Al O O La Al La O O O O O O O La", "tags": "10001001100001100100101100100110101011111001100111110011100001001111001122121112221222121112211211212121222122111212121122221221111222112111212111111111111111111111", "positions_angstrom": [[6.377, 9.044, 9.915], [10.329, 9.98, 5.438], [3.38, 1.358, 6.141], [6.757, 5.049, 8.335], [0.917, 4.528, 9.133], [6.169, 8.656, 5.638], [4.841, 9.188, 7.82], [1.307, 8.678, 14.947], [5.258, 5.289, 12.693], [3.032, 5.545, 5.213], [8.821, 7.913, 5.514], [7.364, 7.682, 6.182], [7.902, 3.769, 6.366], [0.612, 9.207, 9.946], [3.326, 2.073, 10.375], [0.332, 0.782, 6.257], [10.494, 8.426, 7.547], [4.288, 2.05, 9.094], [10.331, 9.633, 8.636], [9.469, 2.91, 8.362], [9.047, 5.156, 9.817], [4.723, 3.605, 8.962], [4.942, 5.96, 10.205], [5.444, 0.917, 9.29], [10.488, 4.592, 6.658], [1.016, 7.548, 5.248], [9.995, 3.859, 9.568], [3.54, 8.05, 5.876], [9.413, 3.357, 6.802], [4.277, 6.244, 11.694], [1.801, 3.098, 12.288], [0.295, 0.471, 7.86], [10.002, 3.046, 10.933], [10.304, 8.426, 5.916], [2.711, 5.982, 11.795], [1.853, 0.997, 5.821], [9.015, 6.231, 10.997], [5.535, 1.5, 14.644], [6.74, 0.344, 14.806], [7.205, 3.578, 13.316], [2.613, 1.773, 11.764], [9.912, 2.078, 5.934], [6.963, 6.157, 5.878], [4.546, 7.731, 12.267], [10.356, 6.435, 11.82], [3.625, 4.202, 5.979], [1.872, 6.428, 7.379], [1.017, 5.086, 14.087], [7.749, 8.556, 9.186], [3.774, 9.557, 10.187], [5.742, 4.683, 9.542], [9.944, 2.055, 13.374], [3.558, 1.579, 7.748], [3.666, 2.724, 5.29], [6.553, 3.995, 10.769], [5.043, 9.82, 9.298], [6.464, 4.138, 15.893], [4.324, 0.111, 5.674], [2.386, 6.914, 5.895], [5.187, 4.408, 6.347], [7.48, 7.823, 7.781], [0.326, 2.315, 12.11], [4.714, 9.126, 6.219], [2.556, 3.998, 7.203], [7.827, 5.84, 12.102], [1.426, 4.04, 15.248], [6.716, 4.609, 12.249], [3.388, 0.803, 12.76], [6.7, 4.818, 6.724], [1.29, 4.928, 7.615], [1.34, 2.59, 17.709], [8.73, 9.798, 8.96], [6.566, 6.106, 23.295], [1.316, 8.86, 21.534], [3.029, 3.842, 18.046], [1.307, 6.132, 21.343], [1.175, 10.215, 14.424], [10.409, 3.968, 15.984], [4.852, 5.229, 17.702], [4.819, 8.862, 21.522], [4.818, 0.886, 21.337], [6.566, 0.856, 23.29], [4.905, 7.886, 17.505], [3.063, 6.107, 23.289], [10.068, 9.98, 21.832], [8.314, 2.143, 22.927], [3.141, 5.042, 19.691], [8.314, 7.392, 22.924], [1.325, 1.122, 19.206], [3.048, 2.302, 19.486], [9.97, 5.012, 19.738], [4.816, 2.144, 22.921], [4.814, 3.61, 21.532], [4.728, 1.192, 19.134], [4.766, 2.71, 17.664], [10.065, 8.544, 23.359], [6.611, 5.001, 19.629], [8.334, 1.172, 19.187], [6.563, 8.547, 23.346], [4.9, 6.506, 19.263], [4.815, 7.396, 22.916], [6.547, 2.237, 19.376], [6.563, 3.297, 23.356], [1.766, 2.466, 14.964], [1.311, 3.607, 21.531], [10.062, 6.102, 23.295], [8.321, 8.856, 21.534], [3.083, 8.97, 17.907], [10.061, 4.726, 21.824], [10.062, 3.295, 23.352], [6.637, 7.576, 19.369], [10.007, 7.543, 19.452], [8.326, 6.419, 19.249], [3.062, 4.728, 21.824], [10.119, 10.211, 19.665], [3.069, 8.546, 23.346], [10.12, 8.967, 17.972], [10.069, 0.854, 23.303], [10.123, 3.781, 18.112], [1.268, 5.118, 17.945], [3.063, 3.296, 23.351], [3.068, 9.979, 21.82], [8.321, 0.881, 21.346], [4.816, 6.132, 21.339], [8.377, 2.642, 17.7], [1.314, 2.143, 22.923], [3.07, 0.855, 23.288], [2.754, 8.713, 15.762], [6.488, 10.238, 19.435], [8.428, 5.175, 17.628], [6.572, 3.743, 17.97], [6.565, 4.728, 21.826], [8.312, 3.603, 21.532], [1.312, 7.394, 22.923], [10.086, 2.246, 19.494], [6.915, 6.908, 14.698], [8.313, 6.131, 21.342], [1.363, 6.495, 19.317], [10.42, 8.271, 15.74], [2.992, 10.223, 19.64], [1.311, 0.885, 21.342], [1.172, 10.412, 17.522], [6.572, 9.979, 21.821], [6.714, 9.042, 17.789], [7.85, 1.489, 15.216], [8.344, 7.778, 17.474], [4.906, 6.082, 15.562], [6.741, 8.18, 12.594], [10.2, 1.336, 15.485], [3.196, 7.563, 19.442], [1.292, 6.17, 12.796], [1.135, 0.99, 11.472], [1.353, 7.888, 17.867], [8.912, 6.242, 15.587], [6.748, 2.837, 14.789], [3.331, 0.76, 15.184], [7.119, 10.134, 13.425], [4.289, 10.594, 17.472], [1.496, 7.746, 13.603], [6.376, 9.746, 15.908], [2.828, 4.544, 15.968], [8.498, 10.336, 17.65], [8.361, 7.607, 10.393], [2.107, 9.219, 11.589]]}, "run_times": ["melt and quench of 2 cells with the learned potential PET-MAD, 64 runs (164 atoms): 2,437 to 4,564 s each on 4 vCPUs (AMD EPYC, Intel Xeon).", "r²SCAN relaxation, 128 runs (164 atoms): 139 to 1,220 s each on 16 vCPUs (AMD EPYC, Intel Xeon).", "HSE06 single point, 4 runs (164 atoms): 522 to 1,167 s each on 16 vCPUs (AMD EPYC, Intel Xeon)."]}